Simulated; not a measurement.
{"formula": "Na2MgThTe4", "space_group": "P2/m", "property": "electric field gradients and quadrupole couplings", "method": {"name": "r²SCAN+rVV10", "program": "dft", "known_error": "In our tests on 74 crystals, 83 quadrupole couplings of various elements lay typically 10% from the measured ones, and within 25% four times in five, though small ones can be far off."}, "notes": ["The gradients are for atoms at rest. Vzz is the tensor's principal value of largest size. A coupling is the size of eQVzz/h, for the isotope's tabulated quadrupole moment Q (Stone, IAEA, INDC(NDS)-0833, 2021). A site's number counts its element's sites in the structure's order.", "Spin–orbit coupling is left out, which can move the gradients at and beside Th and Te. In our tests it moved some heavy elements' by next to nothing, and Bi's in Bi₂Se₃ by over half.", "We haven't compared a gradient at Th with measurement, so the known error doesn't cover it.", "The remaining notes are on the crystal's structure and ground state.", "The gap in r²SCAN+rVV10 is typically 20 to 30% too narrow, by our tests.", "With spin–orbit coupling a gap in r²SCAN+rVV10 is usually too narrow, so it needn't be nearer the real one than the gap without."], "structure": {"cell": {"a": 7.56, "b": 4.442, "c": 7.856, "beta": 109.07}, "sites": [["Na", "1a", 0, 0, 0], ["Na", "1e", 0.5, 0.5, 0], ["Mg", "1f", 0, 0.5, 0.5], ["Th", "1g", 0.5, 0, 0.5], ["Te", "2m", 0.2319, 0, 0.7261], ["Te", "2n", 0.2477, 0.5, 0.2586]], "relaxed_in": "r²SCAN+rVV10", "starting_structure": "a calculated one from the Alexandria database"}, "values": {"sites": {"Na1": {"Vzz_1e21_V_per_m2": -0.22, "asymmetry": 0.07, "Vzz_axis": "at 76° to its shortest bond (to Te)", "isotope": "23Na", "quadrupole_coupling_size_MHz": 0.563, "highest_NQR_line_MHz": 0.282}, "Na2": {"Vzz_1e21_V_per_m2": -0.104, "asymmetry": 0.18, "Vzz_axis": "along c", "isotope": "23Na", "quadrupole_coupling_size_MHz": 0.261, "highest_NQR_line_MHz": 0.131}, "Mg": {"Vzz_1e21_V_per_m2": 0.54, "asymmetry": 0.31, "isotope": "25Mg", "quadrupole_coupling_size_MHz": 2.59, "highest_NQR_line_MHz": 0.764}, "Th": {"Vzz_1e21_V_per_m2": -9.22, "asymmetry": 0.26, "isotope": "229Th", "quadrupole_coupling_size_MHz": 694, "highest_NQR_line_MHz": 205}, "Te1": {"Vzz_1e21_V_per_m2": -8.77, "asymmetry": 0.47}, "Te2": {"Vzz_1e21_V_per_m2": 2.75, "asymmetry": 0.36}}}, "ground_state": {"method": "r²SCAN+rVV10", "program": "dft", "energy_above_hull_meV_per_atom": 27, "magnetic_order": "none"}, "run_times": {"this_property": ["r²SCAN+rVV10 single point with electric field gradients (8 atoms, 144 k-points): 27 s on 4 vCPUs (Intel Xeon)."]}}